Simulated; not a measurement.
{"formula": "C11H10O3", "space_group": "P2_1", "property": "point defect", "of": {"defect": "F on O's site", "site": ["O", "2a", 0.1309, 0.4998, 0.0206]}, "method": {"name": "r²SCAN+rVV10 supercell at one k-point, searched from several starting structures in PBEsol, corrected for its size, and set against HSE06's band edges", "program": "VASP 6.6.1, with our DFT code for the band edges and the permittivity, and pydefect 0.10.1 for the correction"}, "notes": ["The remaining notes are on the crystal's structure and ground state.", "In a crystal of molecules, the gap in r²SCAN+rVV10 was typically 35 to 45% narrower than by G₀W₀ in our tests."], "caution": "Some of these results are doubtful; see the notes after them.", "structure": {"cell": {"a": 7.107, "b": 6.103, "c": 10.294, "beta": 99.34}, "sites": [["C", "2a", 0.0067, 0.0001, 0.0682], ["C", "2a", 0.0017, 0.5, 0.7923], ["C", "2a", 0.058, 0.5159, 0.5076], ["C", "2a", 0.0956, 0.5032, 0.3801], ["C", "2a", 0.1714, 0.481, 0.75], ["C", "2a", 0.2097, 0.9963, 0.0342], ["C", "2a", 0.2024, 0.4715, 0.615], ["C", "2a", 0.2764, 0.4428, 0.3565], ["C", "2a", 0.3842, 0.4126, 0.5898], ["C", "2a", 0.3901, 0.9841, 0.8632], ["C", "2a", 0.4201, 0.3972, 0.4616], ["H", "2a", -0.0144, 0.5377, 0.297], ["H", "2a", 0.0834, 0.0607, 0.4752], ["H", "2a", 0.1325, 0.0081, 0.2744], ["H", "2a", 0.2981, 0.4667, 0.8247], ["H", "2a", 0.301, 0.4314, 0.2555], ["H", "2a", 0.3592, 0.9915, 0.7563], ["H", "2a", 0.4794, 0.1216, 0.9023], ["H", "2a", 0.4607, 0.8304, 0.8955], ["H", "2a", 0.4389, 0.8506, 0.5556], ["H", "2a", 0.4966, 0.3815, 0.6723], ["O", "2a", 0.1309, 0.4998, 0.0206], ["O", "2a", 0.2066, 0.9955, 0.9054], ["O", "2a", 0.3533, 0.9928, 0.116]], "relaxed_in": "r²SCAN+rVV10", "starting_structure": "a measured one from the Crystallography Open Database"}, "values": {"host_band_gap_eV": 2.65, "stable_charges": [1, 0], "transition_levels": [{"charges": "+1/0", "above_valence_band_eV": 0.5, "below_conduction_band_eV": 2.15}], "formation_energy_with_fermi_level_at_valence_band_top_eV": {"+1": 0.01, "0": 0.51, "-1": 3.16}, "formation_energy_with_fermi_level_in_mid_gap_eV": 0.51, "growth_for_these_energies": {"chemical_potentials_from_elements_at_0_K_eV": {"F": -3.29, "O": -2.56}, "in_equilibrium_with": ["the phases into which the crystal would decompose, in its place", "elemental C", "solid CH₄ from the Materials Project", "solid H₂O from the Materials Project", "solid (H₃O)F from the Materials Project"]}, "unpaired_electrons": {"+1": 0, "0": 1}, "capture_of_a_carrier": {"charge_before": 1, "captures": "electron", "zero_phonon_line_eV": 2.15, "relaxation_energy_eV": 0.32, "mean_phonon_energy_meV": 96, "huang_rhys_factor": null, "classical_barrier_to_nonradiative_capture_eV": 2.58, "emission_peak_if_radiative_eV": 1.83, "emission_width_at_300_K_eV": 0.42}}, "ground_state": {"method": "r²SCAN+rVV10", "program": "our DFT code", "energy_above_hull_meV_per_atom": 234, "magnetic_order": "none"}, "notes_on_the_results": {"notes": ["Charges from +1 to −1 were calculated, in a supercell of 96 atoms whose images lie 9.4 Å apart. There, at one mean-value k-point, away from Γ, VASP relaxed twelve defect structures with PBEsol, and then, with r²SCAN+rVV10, the best at each charge that the defect held. A relaxation stops, often at its first step in the second functional, once it is predicted to gain under 4 meV more in the first or 8 meV in the second, and that gain is counted. One that runs out of steps may have up to 50 meV left. The size correction (after Kumagai and Oba) uses a static permittivity of 3.2 to 5.3 by axis. Of three sites it is on the one that is lowest at a charge of +1, by 0.49 and 0.55 eV in PBEsol. Its other charges were started only there, and on another site its levels may differ.", "Aligned by the mean electrostatic potential, HSE06's valence-band top lies 0.27 eV below r²SCAN+rVV10's, and its conduction-band bottom 0.38 eV above r²SCAN+rVV10's, whose gap is 2.00 eV with the supercell's settings. Unless it is said below, a deep level stays put while those edges move, so its depth changes by that edge's shift.", "No negative state was found to be stable in the gap (though −1 misses by under 0.01 eV).", "At a charge of +1, it has 1 C at 1.34 Å, where O had 1 C at 1.23 Å. At a charge of 0, with one unpaired electron and 50% of the atoms' spin on three C, it has 1 C at 1.37 Å, where O had 1 C at 1.23 Å.", "By these energies the crystal can't form from H₂ and O₂ at 1000 K and 1 bar (−0.71 eV for H and −1.10 eV for O), so, of the growths that its competing phases allow, the one that needs the least of those gases is taken, whether or not it is the best. These energies put the crystal 234 meV per atom above its competing phases of other formulas, so it is taken as level with them, which narrows the chemical potentials' range or fixes them.", "At a charge of +1 the defect can capture an electron from the conduction-band bottom, which frees 2.15 eV. The atoms then move, by 3.0 amu^½ Å in mass-weighted distance, and give 0.32 eV to phonons, so the emission peaks at 1.83 eV. Of that relaxation, 0.11 eV is the correction for the cell's size, mostly for the ions' polarisation beyond it. The motion and its forces are only those within the cell. By the forces that set off that motion, the phonons' mean energy is 96 meV, and so the Huang–Rhys factor is 3.4. That makes the band 0.41 eV wide at half its height in the cold, and 0.42 eV at 300 K. The two states' parabolas cross 2.6 eV up, which is the classical barrier to capture without light. Any error in HSE06's gap passes into these energies. Stiff modes rule the phonons' mean energy, and far softer ones the atoms' motion, so that Huang–Rhys factor can't be trusted. In our tests in GaN, this method's emission peaks were 0.15 to 0.9 eV too low.", "No growth is in equilibrium with so unstable a crystal. Its own atoms' chemical potentials are on average 0.23 eV higher than those that are used, and one element's may be many times that, which would shift the formation energies, but not the levels.", "Only the nearest neighbours are listed, so longer bonds may be left out. HSE06 often makes so wide a gap too narrow, by a few tenths of an eV or, in the widest, by over 2 eV, so levels may lie further from one edge or both than is given, and one just inside the true gap may be missed. The edges' error also passes into the formation energies of charged states, and of those with a shallow or localised carrier.", "The remaining notes are on the crystal's structure and ground state.", "Its volume ends 9% smaller and its cell's b ends 7% shorter than in the measured structure from which it began. The calculation leaves out thermal and zero-point expansion."], "on_the_method": {"known_error": "Twenty donors' levels were 0.15 eV from measured ones on average, but the seven deeper than 0.1 eV were 0.4 off and the worst 1.4; formation energies were 0.5 eV off for Schottky and Frenkel pairs, nearly all in halides, and a like calculation of neutral oxygen vacancies was 0.8 eV off."}}, "run_times": {"this_property": ["Our DFT code, r²SCAN single point, 2 runs (48 atoms): 10 s (24 k-points) and 17 s (90 k-points) on 16 vCPUs (Intel Xeon).", "Our DFT code, r²SCAN single point with band energies, 3 runs (48 atoms): from 15 s (48 k-points, bands at 4 k-points) to 19 s (24 k-points, bands at 76 k-points) on 16 vCPUs, summing to 52 s.", "Our DFT code, HSE06 single point with band energies (48 atoms, 24 k-points, bands at 2 k-points): 8.4 min on 16 vCPUs (Intel Xeon).", "Our DFT code, r²SCAN DFPT Γ-point phonons, permittivity and Born charges with their ground state (48 atoms, 36 k-points, further k-points of its own for the field's response): 3.9 min on 16 vCPUs (Intel Xeon).", "pydefect, finite-size charge corrections, 12 runs: 2 to 3 s each on 4 vCPUs (AMD EPYC), summing to 27 s.", "Its runs, timed or not, include those on the perfect crystal, and any on an element, but not those behind its hull of competing phases."]}}